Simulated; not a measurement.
{"formula": "Fe4Pt5Au", "space_group": "P4/mmm", "property": "optical response and colour of a metal", "method": {"name": "r²SCAN", "program": "dft", "known_error": "In our tests on 21 metals, its reflectance near 633 nm missed the measured one by 4 percentage points in the median, but by 19 to 28 in copper, TiN and AuAl₂, and in an earlier test by 38 in VN."}, "notes": ["The spectrum is that of independent particles, without local fields or spin–orbit coupling. The free electrons' damping isn't calculated, but taken as 0.1 eV. The transitions between bands are smeared by 0.1 eV, and their lifetimes, which would smooth peaks and dips, are left out.", "A reflectance is a flat surface's at normal incidence, and the colour is that of its mirror reflection in daylight. They and ε are means over polarisations. The film is free-standing and has that mean ε, and the sunlight is AM1.5G. The sphere is far smaller than the wavelength, and a value for a range is a mean over photon energy.", "These are the figures of the magnetic order that is given, and can change much with that order. The plasma energy and colour can be far off if the moments are false.", "The lowest plasmon is taken as the first energy at which ε₁ rises through zero with an ε₂ under 2, or under 5 if that zero is sharp.", "The remaining notes are on the crystal's structure and ground state.", "r²SCAN puts the magnetic metals Cr, Fe and Co too low in energy beside many of their compounds, so one that has been made can seem unstable, most of all where that element is among its competing phases.", "r²SCAN can give a metal moments that are too large, or that the real one lacks, and can choose the wrong order."], "caution": "The crystal's structure or ground state is in some doubt; see the notes after the results.", "values": {"unscreened_plasma_energy_of_free_electrons_eV": 6.52, "least_unscreened_plasma_energy_over_polarisations_eV": 5.42, "polarisation_of_plasmon_and_onset": "across c", "lowest_plasmon_eV": null, "interband_onset_eV": null, "reflectance_percent": {"450 nm": 60, "550 nm": 61, "633 nm": 60, "650 nm": 60}, "permittivity_at_633_nm": {"ε1": -1.8, "ε2": 27}, "interband_ε2": {"0.5 eV": 44, "0.75 eV": 29, "1 eV": 20, "1.25 eV": 21, "1.5 eV": 25, "2 eV": 26, "3 eV": 15, "5 eV": 6.4}, "plasmonic_quality_−ε1/ε2_at_633_nm": 0.07, "colour_CIELAB": {"L*": 82, "a*": -1, "b*": 1, "C*": 2}, "sunlight_absorbed_by_an_opaque_piece_percent": 35, "daylight_through_a_10_nm_film_percent": 17, "width_of_hyperbolic_range_eV": 0.0, "absorption_of_a_small_sphere_in_water_um2_per_um3": {"400 to 700 nm": 13, "700 to 1350 nm": 5.2}, "mean_interband_ε2_from_800_to_2500_nm": 26}, "structure": {"cell": {"a": 2.754, "c": 19.035}, "sites": [["Fe", "2g", 0, 0, 0.097], ["Fe", "2g", 0, 0, 0.2915], ["Pt", "1c", 0.5, 0.5, 0], ["Pt", "2h", 0.5, 0.5, 0.194], ["Pt", "2h", 0.5, 0.5, 0.3849], ["Au", "1b", 0, 0, 0.5]], "relaxed_in": "r²SCAN", "starting_structure": "a calculated one from the Alexandria database"}, "ground_state": {"method": "r²SCAN", "program": "dft", "energy_above_hull_meV_per_atom": 19, "magnetic_order": "ferromagnetic", "kind_of_order_is_decided_in_this_method": false}, "notes_on_the_results": {"notes": ["The free electrons' plasma energy is 6.52 eV (7.0 across c and 5.4 along c). The plasmon is given for light polarised across c, where the crystal conducts best. That polarisation's ε₁ first rises through zero at 1.71 eV, but with an ε₂ of 27 that is too damped to count as a plasmon. That polarisation has no plasmon up to 24 eV.", "Up to 8 eV, the mean ε₂ of the transitions between bands has a local peak of 26 at 2.0 eV. For light polarised across c, the ε₂ of the transitions between bands is already over 1 at 0.3 eV, the lowest energy that is looked at, so no onset is given.", "The absorption of a small sphere of it in water has no strong, clear peak between 0.5 and 5 eV, but rises to 81 μm² per μm³ by 5 eV. The sphere's plasmon needs ε₁ near −3.5 and a small ε₂.", "From 7.77 eV to 8 eV, the highest that is looked at, ε₁ is negative for one polarisation and positive for another, and that is the widest of several such stretches. But to count as hyperbolic it has to be larger in size than ε₂ in both, and no such range is 0.05 eV wide. Within that stretch it comes nearest at 7.99 eV, where ε is −0.19 + 4.0i across c and 0.27 + 3.9i along c.", "The remaining notes are on the crystal's structure and ground state.", "The magnetic order is undecided, since the lowest states are too close to rank with confidence."]}, "run_times": {"this_property": ["r²SCAN single point with independent-particle optics (10 atoms, 648 k-points, 188 bands, k·p interpolation between the k-points, spin-polarised): 2.1 min on 16 vCPUs (AMD EPYC)."]}}